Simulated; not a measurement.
{"formula": "Y2Rh3Ir", "space_group": "R-3m", "property": "plasma frequency and Fermi velocity", "method": {"name": "r²SCAN", "program": "The DFT code and BoltzTraP2 26.3.1", "known_error": "In our tests on 28 metals, its plasma frequencies missed the measured ones by 13% in the median and were mostly too high, most of all in the magnets Fe and FeSn, at 1.7 and 2.6 times the measured."}, "notes": ["BoltzTraP2 interpolated the bands from 1469 irreducible k-points. The sums over the Fermi surface are at 300 K, without spin–orbit coupling. The plasma frequency is Drude's, unscreened. All electrons are taken to have one mean free path λ, which isn't calculated. Correlations that make electrons heavier are left out."], "values": {"plasma_frequency_eV": 3.36, "rms_fermi_velocity_1e5_m_per_s": 4.05, "resistivity_times_mean_free_path_1e-16_ohm_m2": 18.3, "lowest_plasma_frequency_eV": 3.32, "highest_plasma_frequency_eV": 3.44, "resistivity_times_mean_free_path_along_best_axis_1e-16_ohm_m2": 17.4, "resistivity_times_mean_free_path_along_worst_axis_1e-16_ohm_m2": 18.8}, "structure": {"cell": {"a": 5.301, "c": 13.041}, "sites": [["Y", "6c", 0, 0, 0.3746], ["Rh", "9d", 0.5, 0, 0.5], ["Ir", "3a", 0, 0, 0]], "relaxed_in": "r²SCAN", "starting_structure": "a calculated one from the Alexandria database"}, "ground_state": {"method": "r²SCAN", "program": "dft", "energy_above_hull_meV_per_atom": 0, "magnetic_order": "none"}, "notes_on_the_results": {"notes": ["The plasma frequency is 3.32 eV in the ab plane and 3.44 along c, with a root mean square of 3.36. On their own k-mesh, these sums have 0.46 states per eV and atom at the Fermi level.", "The resistivity times λ is 18.8 × 10⁻¹⁶ Ω m² in the ab plane and 17.4 along c, with a harmonic mean of 18.3."]}, "run_times": {"this_property": ["r²SCAN single point with band energies, 5 runs (6 atoms, 432 k-points): from 10 s (bands at 85 k-points) to 21 s (bands at 320 k-points) on 4 vCPUs (AMD EPYC), summing to 85 s.", "r²SCAN single point with band energies, 2 runs (6 atoms, 432 k-points): 11 s (bands at 489 k-points) and 17 s (bands at 1,469 k-points) on 16 vCPUs (AMD EPYC).", "BoltzTraP2, band interpolation and Boltzmann transport, 4 runs (6 atoms, 5 bands): from 4 s (85 irreducible k-points) to 16 s (1,469 irreducible k-points) on 4 vCPUs (Intel Xeon), summing to 31 s.", "Together these used 15 vCPU-minutes."]}}